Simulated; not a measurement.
{"series": "dissociative adsorption, as the cover of the other sites changes (reaction: SiH₃CH₃(g) → SiH₂CH₃* + H*; crystal: Si; face: (001)-2×1 with rebonded SB steps; at the two atoms of the upper terrace's last dimer (bare Si and bare Si))", "what_changes": "the cover of the other sites", "about": "These values are gathered from the members' own records, and the series may have further members that aren't given here. A pair of members is compared in the methods that have both. The methods disagree on it if two put it in opposite orders, each by more than any stated margin, and it's otherwise too close to tell if one is within that margin. Signs are counted likewise. A percentage is null where the mean size is within the margin. Agreement between methods doesn't show that they're right.", "quantities": [{"quantity": "the barrier from the lowest earlier minimum on the surface to the saddle, in eV", "methods_and_checks": [{"for": ["H"], "about": "Plane-wave PAW DFT on slabs in the DFT code, with no zero-point terms. A learned potential proposed the structures, r²SCAN+rVV10 converged them, and any other method is a single point on those. This sort of step missed our check against measurements. Against 3 measured activation energies of hydrides' and HCl's sticking on Si(001) and Ge(001), with zero-point terms added and the lowest of our mechanisms for each, r²SCAN+rVV10 was off by 0.33 eV on average (98% of their mean size), and too low in each. On the same structures the error was 0.26 eV (77%) in HSE06-D3(BJ), 0.21 eV (62%) in rev-vdW-DF2, 0.19 eV (57%) in RPBE. An apparent activation energy of sticking is only a rough measure of the saddle's energy from the gas. RPBE has no dispersion term, so can put a state that dispersion binds, as it does a large adsorbed molecule, far too high. The methods' agreement is therefore also counted without it. A value “on a cluster” is a hybrid's on the slab, corrected to the named method on a cluster that is cut from it, and so isn't independent of that hybrid's."}, {"for": ["none"], "about": "Plane-wave PAW DFT on slabs in the DFT code, with no zero-point terms. A learned potential proposed the structures, r²SCAN+rVV10 converged them, and any other method is a single point on those. This sort of step missed our check against measurements. Against 3 measured activation energies of hydrides' and HCl's sticking on Si(001) and Ge(001), with zero-point terms added and the lowest of our mechanisms for each, r²SCAN+rVV10 was off by 0.33 eV on average (98% of their mean size), and too low in each. On the same structures the error was 0.26 eV (77%) in HSE06-D3(BJ), 0.21 eV (62%) in rev-vdW-DF2, 0.19 eV (57%) in RPBE. An apparent activation energy of sticking is only a rough measure of the saddle's energy from the gas. RPBE has no dispersion term, so can put a state that dispersion binds, as it does a large adsorbed molecule, far too high. The methods' agreement is therefore also counted without it."}], "members": [{"member": "H", "r²SCAN+rVV10": 0.17, "CCSD(T) on a cluster": 0.25, "HSE06-D3(BJ)": 0.15, "rev-vdW-DF2": 0.23, "RPBE": 0.2, "ωB97M-V on a cluster": 0.24}, {"member": "none", "note": "Its own record lists a doubt.", "r²SCAN+rVV10": 0.21, "HSE06-D3(BJ)": 0.21, "rev-vdW-DF2": 0.27, "RPBE": 0.25}], "agreement": {"margin": 0.03, "all methods but CCSD(T) on a cluster and RPBE and ωB97M-V on a cluster": {"on_each_member's_sign": {"agree": 2, "disagree": 0}, "on_each_pair's_order": {"agree": 1, "disagree": 0}}, "all methods": {"on_each_member's_sign": {"agree": 2, "disagree": 0}, "on_each_pair's_order": {"agree": 1, "disagree": 0}}, "HSE06-D3(BJ) against r²SCAN+rVV10": {"on_each_member's_sign": {"agree": 2, "disagree": 0}, "on_each_pair's_order": {"agree": 1, "disagree": 0}, "mean_difference": -0.01, "mean_absolute_difference_as_percent_of_the_mean_size": 5.3, "mean_absolute_difference_in_changes_between_members_as_percent_of_their_mean_size": 50.0}, "rev-vdW-DF2 against r²SCAN+rVV10": {"on_each_member's_sign": {"agree": 2, "disagree": 0}, "on_each_pair's_order": {"agree": 1, "disagree": 0}, "mean_difference": 0.06, "mean_absolute_difference_as_percent_of_the_mean_size": 31.6, "mean_absolute_difference_in_changes_between_members_as_percent_of_their_mean_size": 0.0}, "RPBE against r²SCAN+rVV10": {"on_each_member's_sign": {"agree": 2, "disagree": 0}, "on_each_pair's_order": {"agree": 1, "disagree": 0}, "mean_difference": 0.035, "mean_absolute_difference_as_percent_of_the_mean_size": 18.4, "mean_absolute_difference_in_changes_between_members_as_percent_of_their_mean_size": 25.0}}}, {"quantity": "the largest rise on the whole way from the reactants to the products, any desorption included, in eV", "methods_and_checks": [{"for": ["H"], "about": "Plane-wave PAW DFT on slabs in the DFT code, with no zero-point terms. A learned potential proposed the structures, r²SCAN+rVV10 converged them, and any other method is a single point on those. This sort of step missed our check against measurements. Against 3 measured activation energies of hydrides' and HCl's sticking on Si(001) and Ge(001), with zero-point terms added and the lowest of our mechanisms for each, r²SCAN+rVV10 was off by 0.33 eV on average (98% of their mean size), and too low in each. On the same structures the error was 0.26 eV (77%) in HSE06-D3(BJ), 0.21 eV (62%) in rev-vdW-DF2, 0.19 eV (57%) in RPBE. An apparent activation energy of sticking is only a rough measure of the saddle's energy from the gas. RPBE has no dispersion term, so can put a state that dispersion binds, as it does a large adsorbed molecule, far too high. The methods' agreement is therefore also counted without it. A value “on a cluster” is a hybrid's on the slab, corrected to the named method on a cluster that is cut from it, and so isn't independent of that hybrid's."}, {"for": ["none"], "about": "Plane-wave PAW DFT on slabs in the DFT code, with no zero-point terms. A learned potential proposed the structures, r²SCAN+rVV10 converged them, and any other method is a single point on those. This sort of step missed our check against measurements. Against 3 measured activation energies of hydrides' and HCl's sticking on Si(001) and Ge(001), with zero-point terms added and the lowest of our mechanisms for each, r²SCAN+rVV10 was off by 0.33 eV on average (98% of their mean size), and too low in each. On the same structures the error was 0.26 eV (77%) in HSE06-D3(BJ), 0.21 eV (62%) in rev-vdW-DF2, 0.19 eV (57%) in RPBE. An apparent activation energy of sticking is only a rough measure of the saddle's energy from the gas. RPBE has no dispersion term, so can put a state that dispersion binds, as it does a large adsorbed molecule, far too high. The methods' agreement is therefore also counted without it."}], "members": [{"member": "H", "r²SCAN+rVV10": 0.17, "CCSD(T) on a cluster": 0.25, "HSE06-D3(BJ)": 0.15, "rev-vdW-DF2": 0.23, "RPBE": 0.26, "ωB97M-V on a cluster": 0.24}, {"member": "none", "note": "Its own record lists a doubt.", "r²SCAN+rVV10": 0.21, "HSE06-D3(BJ)": 0.21, "rev-vdW-DF2": 0.27, "RPBE": 0.28}], "agreement": {"margin": 0.03, "all methods but CCSD(T) on a cluster and RPBE and ωB97M-V on a cluster": {"on_each_member's_sign": {"agree": 2, "disagree": 0}, "on_each_pair's_order": {"agree": 1, "disagree": 0}}, "all methods": {"on_each_member's_sign": {"agree": 2, "disagree": 0}, "on_each_pair's_order": {"agree": 0, "disagree": 0, "too_close_to_tell": 1}}, "HSE06-D3(BJ) against r²SCAN+rVV10": {"on_each_member's_sign": {"agree": 2, "disagree": 0}, "on_each_pair's_order": {"agree": 1, "disagree": 0}, "mean_difference": -0.01, "mean_absolute_difference_as_percent_of_the_mean_size": 5.3, "mean_absolute_difference_in_changes_between_members_as_percent_of_their_mean_size": 50.0}, "rev-vdW-DF2 against r²SCAN+rVV10": {"on_each_member's_sign": {"agree": 2, "disagree": 0}, "on_each_pair's_order": {"agree": 1, "disagree": 0}, "mean_difference": 0.06, "mean_absolute_difference_as_percent_of_the_mean_size": 31.6, "mean_absolute_difference_in_changes_between_members_as_percent_of_their_mean_size": 0.0}, "RPBE against r²SCAN+rVV10": {"on_each_member's_sign": {"agree": 2, "disagree": 0}, "on_each_pair's_order": {"agree": 0, "disagree": 0, "too_close_to_tell": 1}, "mean_difference": 0.08, "mean_absolute_difference_as_percent_of_the_mean_size": 42.1, "mean_absolute_difference_in_changes_between_members_as_percent_of_their_mean_size": 50.0}}}, {"quantity": "the saddle's energy from the gas, in eV", "methods_and_checks": [{"for": ["H"], "about": "Plane-wave PAW DFT on slabs in the DFT code, with no zero-point terms. A learned potential proposed the structures, r²SCAN+rVV10 converged them, and any other method is a single point on those. This sort of step missed our check against measurements. Against 3 measured activation energies of hydrides' and HCl's sticking on Si(001) and Ge(001), with zero-point terms added and the lowest of our mechanisms for each, r²SCAN+rVV10 was off by 0.33 eV on average (98% of their mean size), and too low in each. On the same structures the error was 0.26 eV (77%) in HSE06-D3(BJ), 0.21 eV (62%) in rev-vdW-DF2, 0.19 eV (57%) in RPBE. An apparent activation energy of sticking is only a rough measure of the saddle's energy from the gas. RPBE has no dispersion term, so can put a state that dispersion binds, as it does a large adsorbed molecule, far too high. The methods' agreement is therefore also counted without it. A value “on a cluster” is a hybrid's on the slab, corrected to the named method on a cluster that is cut from it, and so isn't independent of that hybrid's."}, {"for": ["none"], "about": "Plane-wave PAW DFT on slabs in the DFT code, with no zero-point terms. A learned potential proposed the structures, r²SCAN+rVV10 converged them, and any other method is a single point on those. This sort of step missed our check against measurements. Against 3 measured activation energies of hydrides' and HCl's sticking on Si(001) and Ge(001), with zero-point terms added and the lowest of our mechanisms for each, r²SCAN+rVV10 was off by 0.33 eV on average (98% of their mean size), and too low in each. On the same structures the error was 0.26 eV (77%) in HSE06-D3(BJ), 0.21 eV (62%) in rev-vdW-DF2, 0.19 eV (57%) in RPBE. An apparent activation energy of sticking is only a rough measure of the saddle's energy from the gas. RPBE has no dispersion term, so can put a state that dispersion binds, as it does a large adsorbed molecule, far too high. The methods' agreement is therefore also counted without it."}], "members": [{"member": "H", "r²SCAN+rVV10": -0.16, "CCSD(T) on a cluster": 0.05, "HSE06-D3(BJ)": -0.27, "rev-vdW-DF2": -0.1, "RPBE": 0.26, "ωB97M-V on a cluster": -0.16}, {"member": "none", "note": "Its own record lists a doubt.", "r²SCAN+rVV10": -0.2, "HSE06-D3(BJ)": -0.33, "rev-vdW-DF2": -0.1, "RPBE": 0.28}], "agreement": {"margin": 0.03, "all methods but CCSD(T) on a cluster and RPBE and ωB97M-V on a cluster": {"on_each_member's_sign": {"agree": 2, "disagree": 0}, "on_each_pair's_order": {"agree": 0, "disagree": 0, "too_close_to_tell": 1}}, "all methods": {"on_each_member's_sign": {"agree": 0, "disagree": 2}, "on_each_pair's_order": {"agree": 0, "disagree": 0, "too_close_to_tell": 1}}, "HSE06-D3(BJ) against r²SCAN+rVV10": {"on_each_member's_sign": {"agree": 2, "disagree": 0}, "on_each_pair's_order": {"agree": 1, "disagree": 0}, "mean_difference": -0.12, "mean_absolute_difference_as_percent_of_the_mean_size": 66.7, "mean_absolute_difference_in_changes_between_members_as_percent_of_their_mean_size": 50.0}, "rev-vdW-DF2 against r²SCAN+rVV10": {"on_each_member's_sign": {"agree": 2, "disagree": 0}, "on_each_pair's_order": {"agree": 0, "disagree": 0, "too_close_to_tell": 1}, "mean_difference": 0.08, "mean_absolute_difference_as_percent_of_the_mean_size": 44.4, "mean_absolute_difference_in_changes_between_members_as_percent_of_their_mean_size": 100.0}, "RPBE against r²SCAN+rVV10": {"on_each_member's_sign": {"agree": 0, "disagree": 2}, "on_each_pair's_order": {"agree": 0, "disagree": 0, "too_close_to_tell": 1}, "mean_difference": 0.45, "mean_absolute_difference_as_percent_of_the_mean_size": 250.0, "mean_absolute_difference_in_changes_between_members_as_percent_of_their_mean_size": 150.0}}}, {"quantity": "the adsorption energy, in eV", "methods_and_checks": [{"for": ["H"], "about": "Plane-wave PAW DFT on slabs in the DFT code, with no zero-point terms. A learned potential proposed the structures, r²SCAN+rVV10 converged them, and any other method is a single point on those. This sort of step missed our check against measurements. Against 3 measured activation energies of hydrides' and HCl's sticking on Si(001) and Ge(001), with zero-point terms added and the lowest of our mechanisms for each, r²SCAN+rVV10 was off by 0.33 eV on average (98% of their mean size), and too low in each. On the same structures the error was 0.26 eV (77%) in HSE06-D3(BJ), 0.21 eV (62%) in rev-vdW-DF2, 0.19 eV (57%) in RPBE. An apparent activation energy of sticking is only a rough measure of the saddle's energy from the gas. RPBE has no dispersion term, so can put a state that dispersion binds, as it does a large adsorbed molecule, far too high. The methods' agreement is therefore also counted without it. A value “on a cluster” is a hybrid's on the slab, corrected to the named method on a cluster that is cut from it, and so isn't independent of that hybrid's."}, {"for": ["none"], "about": "Plane-wave PAW DFT on slabs in the DFT code, with no zero-point terms. A learned potential proposed the structures, r²SCAN+rVV10 converged them, and any other method is a single point on those. This sort of step missed our check against measurements. Against 3 measured activation energies of hydrides' and HCl's sticking on Si(001) and Ge(001), with zero-point terms added and the lowest of our mechanisms for each, r²SCAN+rVV10 was off by 0.33 eV on average (98% of their mean size), and too low in each. On the same structures the error was 0.26 eV (77%) in HSE06-D3(BJ), 0.21 eV (62%) in rev-vdW-DF2, 0.19 eV (57%) in RPBE. An apparent activation energy of sticking is only a rough measure of the saddle's energy from the gas. RPBE has no dispersion term, so can put a state that dispersion binds, as it does a large adsorbed molecule, far too high. The methods' agreement is therefore also counted without it."}], "members": [{"member": "H", "r²SCAN+rVV10": -0.33, "CCSD(T) on a cluster": -0.2, "HSE06-D3(BJ)": -0.42, "rev-vdW-DF2": -0.33, "RPBE": 0.06, "ωB97M-V on a cluster": -0.4}, {"member": "none", "note": "Its own record lists a doubt.", "r²SCAN+rVV10": -0.41, "HSE06-D3(BJ)": -0.54, "rev-vdW-DF2": -0.37, "RPBE": 0.04}], "agreement": {"margin": 0.03, "all methods but CCSD(T) on a cluster and RPBE and ωB97M-V on a cluster": {"on_each_member's_sign": {"agree": 2, "disagree": 0}, "on_each_pair's_order": {"agree": 1, "disagree": 0}}, "all methods": {"on_each_member's_sign": {"agree": 0, "disagree": 2}, "on_each_pair's_order": {"agree": 0, "disagree": 0, "too_close_to_tell": 1}}, "HSE06-D3(BJ) against r²SCAN+rVV10": {"on_each_member's_sign": {"agree": 2, "disagree": 0}, "on_each_pair's_order": {"agree": 1, "disagree": 0}, "mean_difference": -0.11, "mean_absolute_difference_as_percent_of_the_mean_size": 29.7, "mean_absolute_difference_in_changes_between_members_as_percent_of_their_mean_size": 50.0}, "rev-vdW-DF2 against r²SCAN+rVV10": {"on_each_member's_sign": {"agree": 2, "disagree": 0}, "on_each_pair's_order": {"agree": 1, "disagree": 0}, "mean_difference": 0.02, "mean_absolute_difference_as_percent_of_the_mean_size": 5.4, "mean_absolute_difference_in_changes_between_members_as_percent_of_their_mean_size": 50.0}, "RPBE against r²SCAN+rVV10": {"on_each_member's_sign": {"agree": 0, "disagree": 2}, "on_each_pair's_order": {"agree": 0, "disagree": 0, "too_close_to_tell": 1}, "mean_difference": 0.42, "mean_absolute_difference_as_percent_of_the_mean_size": 113.5, "mean_absolute_difference_in_changes_between_members_as_percent_of_their_mean_size": 75.0}}}, {"quantity": "the reaction energy, in eV", "methods_and_checks": [{"for": ["H"], "about": "Plane-wave PAW DFT on slabs in the DFT code, with no zero-point terms. A learned potential proposed the structures, r²SCAN+rVV10 converged them, and any other method is a single point on those. This sort of step missed our check against measurements. Against 3 measured activation energies of hydrides' and HCl's sticking on Si(001) and Ge(001), with zero-point terms added and the lowest of our mechanisms for each, r²SCAN+rVV10 was off by 0.33 eV on average (98% of their mean size), and too low in each. On the same structures the error was 0.26 eV (77%) in HSE06-D3(BJ), 0.21 eV (62%) in rev-vdW-DF2, 0.19 eV (57%) in RPBE. An apparent activation energy of sticking is only a rough measure of the saddle's energy from the gas. RPBE has no dispersion term, so can put a state that dispersion binds, as it does a large adsorbed molecule, far too high. The methods' agreement is therefore also counted without it. A value “on a cluster” is a hybrid's on the slab, corrected to the named method on a cluster that is cut from it, and so isn't independent of that hybrid's."}, {"for": ["none"], "about": "Plane-wave PAW DFT on slabs in the DFT code, with no zero-point terms. A learned potential proposed the structures, r²SCAN+rVV10 converged them, and any other method is a single point on those. This sort of step missed our check against measurements. Against 3 measured activation energies of hydrides' and HCl's sticking on Si(001) and Ge(001), with zero-point terms added and the lowest of our mechanisms for each, r²SCAN+rVV10 was off by 0.33 eV on average (98% of their mean size), and too low in each. On the same structures the error was 0.26 eV (77%) in HSE06-D3(BJ), 0.21 eV (62%) in rev-vdW-DF2, 0.19 eV (57%) in RPBE. An apparent activation energy of sticking is only a rough measure of the saddle's energy from the gas. RPBE has no dispersion term, so can put a state that dispersion binds, as it does a large adsorbed molecule, far too high. The methods' agreement is therefore also counted without it."}], "members": [{"member": "H", "r²SCAN+rVV10": -2.29, "CCSD(T) on a cluster": -2.22, "HSE06-D3(BJ)": -2.39, "rev-vdW-DF2": -2.11, "RPBE": -1.77, "ωB97M-V on a cluster": -2.38}, {"member": "none", "note": "Its own record lists a doubt.", "r²SCAN+rVV10": -2.19, "HSE06-D3(BJ)": -2.3, "rev-vdW-DF2": -1.98, "RPBE": -1.64}], "agreement": {"margin": 0.03, "all methods but CCSD(T) on a cluster and RPBE and ωB97M-V on a cluster": {"on_each_member's_sign": {"agree": 2, "disagree": 0}, "on_each_pair's_order": {"agree": 1, "disagree": 0}}, "all methods": {"on_each_member's_sign": {"agree": 2, "disagree": 0}, "on_each_pair's_order": {"agree": 1, "disagree": 0}}, "HSE06-D3(BJ) against r²SCAN+rVV10": {"on_each_member's_sign": {"agree": 2, "disagree": 0}, "on_each_pair's_order": {"agree": 1, "disagree": 0}, "mean_difference": -0.105, "mean_absolute_difference_as_percent_of_the_mean_size": 4.7, "mean_absolute_difference_in_changes_between_members_as_percent_of_their_mean_size": 10.0}, "rev-vdW-DF2 against r²SCAN+rVV10": {"on_each_member's_sign": {"agree": 2, "disagree": 0}, "on_each_pair's_order": {"agree": 1, "disagree": 0}, "mean_difference": 0.195, "mean_absolute_difference_as_percent_of_the_mean_size": 8.7, "mean_absolute_difference_in_changes_between_members_as_percent_of_their_mean_size": 30.0}, "RPBE against r²SCAN+rVV10": {"on_each_member's_sign": {"agree": 2, "disagree": 0}, "on_each_pair's_order": {"agree": 1, "disagree": 0}, "mean_difference": 0.535, "mean_absolute_difference_as_percent_of_the_mean_size": 23.9, "mean_absolute_difference_in_changes_between_members_as_percent_of_their_mean_size": 30.0}}}]}